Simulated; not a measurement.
{"formula": "Na2UO2(P2O7)", "space_group": "Pna2_1", "property": "point defect", "of": {"defect": "O vacancy", "site": ["O", "4a", 0.2247, 0.5343, 0.2505]}, "method": {"name": "HSE06 supercell at one k-point, with the atoms held where r²SCAN left them after a search in PBEsol, and corrected for its size", "program": "VASP 6.6.1, with our DFT code for the band gap and the permittivities, and pydefect 0.10.1 for the correction", "known_error": "Seven anion vacancies' levels were 0.5 eV from measured ones on average."}, "notes": ["Each charge's spin was chosen at a k-point that splits degenerate levels, and in PBEsol unless another came close there, so a higher one may be the true one.", "The remaining notes are on the crystal's structure and ground state.", "Where empty 5f levels set the gap, that in r²SCAN can be far narrower than a hybrid functional's, and we haven't tested it against measurement.", "With spin–orbit coupling a gap in r²SCAN is usually too narrow, so it needn't be nearer the real one than the gap without."], "caution": "Some of these results are doubtful; see the notes after them.", "values": {"host_band_gap_eV": 4.31, "stable_charges": [2, 1, 0], "further_charges_may_be_stable": true, "transition_levels": [{"charges": "+2/+1", "above_valence_band_eV": 0.62, "below_conduction_band_eV": 3.69}, {"charges": "+1/0", "above_valence_band_eV": 3.16, "below_conduction_band_eV": 1.15}]}, "structure": {"cell": {"a": 13.317, "b": 8.089, "c": 6.976}, "sites": [["Na", "4a", 0.0327, 0.017, 0], ["Na", "4a", 0.1643, 0.265, 0.2672], ["U", "4a", 0.2001, 0.7507, 0.2601], ["P", "4a", 0.0767, 0.3421, 0.7604], ["P", "4a", 0.0972, 0.7113, 0.7601], ["O", "4a", 0.0109, 0.8308, 0.7567], ["O", "4a", 0.0214, 0.7533, 0.2515], ["O", "4a", 0.0437, 0.5314, 0.7764], ["O", "4a", 0.14, 0.2915, 0.9337], ["O", "4a", 0.1447, 0.3164, 0.5882], ["O", "4a", 0.1762, 0.9697, 0.264], ["O", "4a", 0.1613, 0.7121, 0.5798], ["O", "4a", 0.1639, 0.7334, 0.9357], ["O", "4a", 0.2247, 0.5343, 0.2505]], "relaxed_in": "r²SCAN", "starting_structure": "a measured one from the Crystallography Open Database"}, "ground_state": {"method": "r²SCAN", "program": "our DFT code", "energy_above_hull_meV_per_atom": 0, "magnetic_order": "none"}, "notes_on_the_results": {"notes": ["Charges from +2 to 0 were calculated, in a supercell of 112 atoms whose images lie 10.7 Å apart. There, at one mean-value k-point, away from Γ, VASP relaxed eight defect structures with PBEsol, and then, with r²SCAN, the best at each charge that the defect held. A relaxation stops, often at its first step in the second functional, once it is predicted to gain under 4 meV more in the first or 8 meV in the second, and that gain is counted. One that runs out of steps may have up to 50 meV left. The size correction (after Kumagai and Oba) uses a static permittivity of 6.5 to 11.9 by axis. Of three sites it is on the one that is lowest at a charge of +2, by 0.16 and 0.46 eV in PBEsol. Its other charges were started only there, and on another site its levels may differ. Of the nine sites that O has, only three were calculated.", "VASP then ran HSE06 on three of the defect's structures and on the perfect cell, with the atoms held. Those are the states that were stable in r²SCAN or might become so, and the hybrid hasn't tested any other charge. The valence-band top is the perfect cell's highest level, moved by r²SCAN's step from its k-point to the true top, and the gap of 4.3 eV is HSE06's by our DFT code. These values leave out spin–orbit coupling, which narrows the ground state's gap by 0.26 eV.", "As the Fermi level rises through the gap, the defect's charge goes from +2 to +1, then 0. (+2/+1) lies 0.62 eV above the valence-band top and 3.69 eV below the conduction-band bottom. (+1/0) lies 3.16 eV above the valence-band top and 1.15 eV below the conduction-band bottom. No negative state was found to be stable in the gap.", "Counting from the valence-band top, the study from r²SCAN's energies, in the same gap, has (+2/+1) at 1.10 eV; (+1/0) at 2.95 eV.", "At a charge of +2, its nearest U (at first 1.78 Å away) moves about 0.05 Å outwards. At a charge of +1, with one unpaired electron and 92% of the atoms' spin on one U, its nearest U (at first 1.78 Å away) moves about 0.1 Å outwards. At a charge of 0, with two unpaired electrons and 96% of the atoms' spin on one U, its nearest U (at first 1.78 Å away) moves about 0.1 Å outwards.", "At a charge of +2, HSE06 leaves a force of 1.6 eV/Å, net of any in the perfect cell, on an atom, so that state might gain up to some tenths of an eV by relaxing.", "Much of the conduction-band bottom lies on U, whose 5f levels r²SCAN misplaces, so the defect's levels are less sure than usual. No run was made at a negative charge, since the search stops where PBEsol shows no level of the defect's own for more electrons, so such a state isn't ruled out.", "HSE06 often makes so wide a gap too narrow, by a few tenths of an eV or, in the widest, by over 2 eV, so levels may lie further from one edge or both than is given, and one just inside the true gap may be missed.", "The remaining notes are on the crystal's structure and ground state.", "The ground state's band edges weren't searched for again with spin–orbit coupling, so its gap with that may be too wide."]}, "run_times": {"this_property": ["Our DFT code, r²SCAN single point (56 atoms, 18 k-points): 14 s on 16 vCPUs (AMD EPYC).", "Our DFT code, HSE06 single point (56 atoms, 18 k-points): 4.5 min on 32 vCPUs (AMD EPYC).", "Our DFT code, r²SCAN single point with band energies (56 atoms, 32 k-points, bands at 4 k-points): 23 s on 16 vCPUs (AMD EPYC).", "Our DFT code, r²SCAN DFPT Γ-point phonons, permittivity and Born charges with their ground state (56 atoms, 24 k-points, 96-point k-mesh for the field's response in a reduced basis): 2.3 h on 16 vCPUs (AMD EPYC).", "pydefect, finite-size charge corrections, 10 runs: 2 to 3 s each on 4 vCPUs, summing to 25 s.", "Its runs, timed or not, include those on the perfect crystal, and the semilocal search for the defect's structures."]}}